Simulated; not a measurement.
{"formula": "NdMoReO8", "space_group": "P2_1/c", "property": "relaxed structure and formation energy", "method": {"name": "r²SCAN", "program": "our DFT code", "known_error": "On compounds of trivalent lanthanides with 4f in the core in our tests, it missed measured volumes by 1.5% and five formation enthalpies by 0.1 eV per atom on average. Its competing phases and elements may have used any of our builds. Put on one zero, their energies agreed within 0.13 meV per atom in nine of ten, but about one magnetic run in fifty ended in another state."}, "notes": ["The values with spin–orbit coupling rest on a further run, with no atom moved. All the others leave it out. In our tests on six compounds, our DFT code and VASP differed by 0.01 eV per atom on average in the coupling's effect on the formation energy.", "The hull is built from a list of measured and predicted phases of these elements, in the same method. Most of those were relaxed by a learned potential and then loosely by DFT, which in a few left the potential's cell as it was.", "A label such as O1 counts that element's sites, in the structure's order.", "Our list of phases has no other structure of this formula, so none was compared.", "Nd is calculated as trivalent, with its 4f electrons held in the core, so their moment and levels are left out. Its PAW file is pslibrary's, regenerated with an added f projector that was set by agreement with VASP.", "Holding 4f in the core leaves false steps in formation energy from one lanthanide to the next. In our tests against measurement, and relative to La₂O₃, the sesquioxides in plain r²SCAN are bound too weakly by 0.4 eV for each Pr, 0.25 for Nd and 0.1 for Sm, and too strongly by up to 0.1 for Tb to Er and 0.2 for Tm. Gd's and Lu's, with 4f in the valence, are 0.15 and 0.2 too weak on that scale. The steps are smaller in alloys. The energy above the hull mostly cancels these steps. A frozen 4f shell overstates the lanthanides' contraction. In our r²SCAN tests against measured cells, insulators' volumes were typically 2% too large with Pr or Nd and 1 to 2% too small with Dy to Tm, against 0.5% too large with Y, La or Lu.", "The gap in r²SCAN is usually too narrow, but the 4f levels that are left out, above all Pr's and Tb's, can really lie inside a wide gap, and make the real one narrower still.", "Its values with spin–orbit coupling are our DFT code's without it, plus the changes that VASP finds in r²SCAN, since our DFT code can't add it with our PAW files that hold 4f electrons in the core."], "structure": {"cell": {"a": 6.214, "b": 9.854, "c": 13.16, "beta": 111.43}, "sites": [["Nd", "4e", 0.1809, 0.2383, 0.3754], ["Mo", "4e", 0.1547, 0.6647, 0.921], ["Re", "4e", 0.3726, 0.0093, 0.1533], ["O", "4e", 0.052, 0.1751, 0.5167], ["O", "4e", 0.077, 0.7219, 0.3093], ["O", "4e", 0.1656, 0.0004, 0.3725], ["O", "4e", 0.1577, 0.6033, 0.6513], ["O", "4e", 0.3034, 0.0755, 0.0238], ["O", "4e", 0.3638, 0.0745, 0.8078], ["O", "4e", 0.3933, 0.1376, 0.245], ["O", "4e", 0.4268, 0.7115, 0.0168]], "relaxed_in": "r²SCAN", "before_relaxation": {"source": "a measured one from the Crystallography Open Database", "space_group": "P2_1/c", "cell": {"a": 6.169, "b": 9.822, "c": 13.139, "beta": 111.65}, "sites": [["Nd", "4e", 0.1765, 0.238, 0.3747], ["Mo", "4e", 0.1588, 0.6632, 0.9209], ["Re", "4e", 0.3754, 0.0112, 0.155], ["O", "4e", 0.0376, 0.1782, 0.5118], ["O", "4e", 0.0749, 0.7192, 0.3088], ["O", "4e", 0.1571, 0.0023, 0.3697], ["O", "4e", 0.1601, 0.6015, 0.6536], ["O", "4e", 0.3019, 0.0796, 0.0236], ["O", "4e", 0.3597, 0.0746, 0.8093], ["O", "4e", 0.4, 0.1393, 0.2504], ["O", "4e", 0.4384, 0.7038, 0.0125]]}}, "values": {"formation_energy_eV_per_atom": -2.438, "energy_above_hull_meV_per_atom": 0, "band_gap_eV": 3.9, "gap_is_direct": false, "least_direct_gap_eV": 3.92, "density_g_per_cm3": 4.91, "volume_Å3_per_atom": 17.05, "magnetic_order_without_4f_moments": "none", "formation_energy_with_spin_orbit_eV_per_atom": -2.423, "band_gap_with_spin_orbit_eV": 3.82, "least_direct_gap_with_spin_orbit_eV": 3.84, "dimensions_of_bonding": 3, "is_polar": false, "nearest_neighbours_Å": {"Re–O": 1.72, "Mo–O": 1.76, "Nd–O": 2.35}, "neighbours": {"Nd": "8 O at 2.35 to 2.71 Å", "Mo": "4 O (3 at 1.76 and 1 at 1.77 Å) [MoO₄ tetrahedron]", "Re": "4 O (1 at 1.72, 2 at 1.73 and 1 at 1.74 Å) [ReO₄ tetrahedron]", "O1, O2, O3 and O8": "1 Mo at 1.76 to 1.77 Å and 1 Nd at 2.35 to 2.38 Å", "O4, O5, O6 and O7": "1 Re at 1.72 to 1.74 Å and 1 Nd at 2.50 to 2.71 Å"}, "shortest_distances_of_other_pairs_Å": {"Nd–Mo": 3.81, "Nd–Re": 3.97}, "lowest_mixture_of_other_formulas": [{"formula": "Nd2Mo3O12", "space_group": "C2/c", "share_of_atoms": 0.515, "formation_energy_eV_per_atom": -2.709, "structure_is_from": "the Materials Project"}, {"formula": "NdRe3O12", "space_group": "R3c", "share_of_atoms": 0.485, "formation_energy_eV_per_atom": -2.057, "structure_is_by_analogy": true}], "energy_above_that_mixture_meV_per_atom": -46}, "measured": ["Measured at an unlisted temperature: a = 6.169 Å, b = 9.822 Å, c = 13.139 Å and β = 111.65° (Argelès et al., Acta Crystallographica B 38, 1690, 1982; COD 2106828). The relaxed volume is 1.4% larger. In the measured cell, the relaxed fractional coordinates put every atom within 0.13 Å of its measured place.", "Measured: volume 16.82 Å³/atom (diffraction)."], "notes_on_the_results": {"notes": ["DFT reaches this structure both by itself and after a learned potential has taken the relaxation's first steps. No distortion of lower symmetry was looked for, except any that an order of spins or orbitals brings, so the crystal may be unstable against one.", "Through its 8 O, Nd shares corners with 4 Mo and 4 Re. Through its 4 O, Mo shares corners with 4 Nd. Through its 4 O, Re shares corners with 4 Nd.", "The formation energy is relative to double hcp Nd, bcc Mo, hcp Re and O₂ molecules.", "The relaxed crystal is itself among the listed phases, one from the Materials Project, and the Materials Project or the COD lists a sample in its space group.", "No moments survive from a start with parallel spins.", "The band gap is indirect, from the zone-boundary point k = (0.5, 0, 0) to Γ. The least direct gap lies at Γ. Here k is in the reciprocal axes of the conventional cell.", "In VASP's r²SCAN, the gap with spin–orbit coupling is 3.82 eV, against 3.90 eV without it."]}, "run_times": {"relaxation_and_ground_state": ["The learned potential PET-OMat, first guess at the structure, which DFT may not use (44 atoms): 19 s on 4 vCPUs (AMD EPYC).", "Our DFT code, r²SCAN single point, 3 runs (44 atoms): from 19 s (16 k-points, spin-polarised) to 27 s (60 k-points) on 16 vCPUs (AMD EPYC), summing to 67 s.", "Our DFT code, r²SCAN relaxation, 2 runs (44 atoms): 18 s (8 k-points, 5 steps) and 26 s (16 k-points, 6 steps) on 16 vCPUs (AMD EPYC).", "Our DFT code, r²SCAN single point with band energies, 2 runs (44 atoms, 16 k-points): 24 s (bands at 25 k-points) and 37 s (bands at 58 k-points) on 16 vCPUs (AMD EPYC)."]}}